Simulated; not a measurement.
{"material": "amorphous P₂Si₂O₉ on Ge₇Sn", "family": "amorphous insulators on silicon, germanium and other cubic channels", "design": {"channel": "Ge7Sn", "host": "Si", "guest": "P", "share": 0.5, "nitrogen": 0}, "what": "one periodic stack of amorphous P₂Si₂O₉ and Ge₇Sn(001), with two interfaces", "formula": "Sn12Ge76O115P22Si22", "method": "A stack is periodic, with two abrupt interfaces on Ge₇Sn(001), and has no native oxide, interlayer, hydrogen or fixed charge. The insulator has just enough extra anions to take the electrons of the faces' cut bonds. The channel is an unstrained, ordered cell of eight atoms, and not a random alloy. The insulator was melted and quenched between the faces by the learned potential PET-MAD, with every mass set to 25 u, under restraints that keep the channel whole, its back bonds free of anions, the anions apart and the film unpolarised. Then r²SCAN relaxed it for up to about eight steps at one k-point, with the channel's inner planes held, and lined up the two sides by the potentials at their atoms. The insulator's edges are medians over 6 cells of the glass alone, which PET-MAD quenched and r²SCAN relaxed. They are from PBE0 with 1/ε∞ of exact exchange, in one snapshot of PET-MAD's zero-point and 300 K vibrations. The channel's edges are HSE06's at r²SCAN's lattice, with the valence edge raised as spin–orbit coupling raises r²SCAN's. The code is our DFT code, but for the channel's lattice and spin–orbit shift and the glass's ε∞, which are VASP's.", "check_against_measurements": {"summary": "This method failed its check, against internal photoemission from one group on 12 channels and photoemission from seven groups on silicon. Between channels, a change in the insulator's conduction edge over the channel's valence edge was 0.68 eV off (root mean square), where 0.5 was allowed and predicting no change gives 0.70. A change of insulator was 0.69 eV off for electrons, against 0.64, and 0.87 for holes, against 0.92. Without silica, both were about twice as far off as predicting no change. Against internal photoemission, the conduction edges of insulators other than silica lay 0.5 eV too low on silicon, on average, and 0.5 eV too high on germanium. Barriers for holes were 0.7 eV too high on average, and Al₂O₃'s and HfO₂'s on silicon 0.9 to 2.3 eV too high. Nine of the alloy channels weren't compared, SiGe among them. The channel's gap, which the barrier for electrons subtracts, is unchecked, as are the density, the permittivity and the bonds.", "properties": {}}, "caveats": ["The potential feels no long-range field, and it sets where the ions near the interface end up, and so the interface's dipole. Melting eight pairs again in r²SCAN moved their mean barriers by up to 0.7 eV, and the standard errors leave that out.", "A stack has a gap if r²SCAN gives it over 0.3 eV at its one k-point. The others are averaged in, and the mean is unsound if they are the majority.", "By our own rule, a cell is partly crystallised if its cations' strongest Bragg peak is over half a perfect crystal's. Glassy ones have 0.15 to 0.4 of it, and some lie between.", "The hybrid's gaps of these glasses can miss those of real films by about 2 eV either way. Silica's is 9.9 eV against a measured 8.9 (Afanas'ev and Stesmans, 2000)."], "caution": "Some of these results are doubtful; see the notes after them.", "this_stack": {"electron_barrier_ev": null, "hole_barrier_ev": null, "r2scan_gap_at_one_k_point_ev": 0.097}, "mean_of_all_stacks": {"electron_barrier_ev": null, "hole_barrier_ev": null, "percent_with_a_gap": 40.0}, "partly_crystallised": false, "strongest_bragg_peak_of_the_cations": 0.227, "mean_atom_of_the_channel_faces": {"bonds_to_insulator_anions": 2.188, "bonds_to_insulator_cations": 0.0, "bonds_along_the_face": 0.0, "share_with_under_four_bonds": 0.062}, "largest_force_left_ev_angstrom": 0.262, "quench_ps": 13.8, "structure_from_learned_potential": {"lattice_angstrom": [[11.592, 0.0, 0.0], [0.0, 11.592, 0.0], [0.0, 0.0, 34.752]], "sites_fractional": [["Ge", 0.0105, 0.9976, 0.411], ["Ge", 0.2682, 0.2729, 0.4214], ["Ge", 0.0109, 0.4932, 0.4174], ["Ge", 0.2762, 0.7728, 0.4226], ["Ge", 0.5084, 0.9467, 0.4242], ["Ge", 0.7977, 0.2961, 0.4241], ["Ge", 0.4789, 0.4644, 0.4231], ["Ge", 0.8451, 0.7913, 0.4324], ["Ge", 0.1389, 0.3784, 0.3752], ["Sn", 0.3933, 0.114, 0.385], ["Ge", 0.1403, 0.8718, 0.3752], ["Sn", 0.3842, 0.6229, 0.3788], ["Ge", 0.6321, 0.3736, 0.3821], ["Sn", 0.8736, 0.1373, 0.3758], ["Ge", 0.6476, 0.851, 0.3771], ["Sn", 0.8735, 0.6356, 0.3796], ["Ge", 0.0099, 0.2606, 0.3335], ["Ge", 0.2565, 0.0036, 0.3354], ["Ge", 0.0078, 0.7548, 0.3342], ["Ge", 0.2529, 0.5019, 0.3335], ["Ge", 0.5081, 0.251, 0.3373], ["Ge", 0.743, 0.9968, 0.3347], ["Ge", 0.5078, 0.7566, 0.3341], ["Ge", 0.7436, 0.4994, 0.3365], ["Ge", 0.125, 0.125, 0.2932], ["Ge", 0.375, 0.375, 0.2932], ["Ge", 0.125, 0.625, 0.2932], ["Ge", 0.375, 0.875, 0.2932], ["Ge", 0.625, 0.125, 0.2932], ["Ge", 0.875, 0.375, 0.2932], ["Ge", 0.625, 0.625, 0.2932], ["Ge", 0.875, 0.875, 0.2932], ["Ge", 0.0041, 0.9959, 0.2529], ["Ge", 0.2459, 0.2541, 0.2529], ["Ge", 0.0041, 0.4959, 0.2529], ["Ge", 0.2459, 0.7541, 0.2529], ["Ge", 0.5041, 0.9959, 0.2529], ["Ge", 0.7459, 0.2541, 0.2529], ["Ge", 0.5041, 0.4959, 0.2529], ["Ge", 0.7459, 0.7541, 0.2529], ["Ge", 0.125, 0.375, 0.2099], ["Sn", 0.375, 0.125, 0.2099], ["Ge", 0.125, 0.875, 0.2099], ["Sn", 0.375, 0.625, 0.2099], ["Ge", 0.625, 0.375, 0.2099], ["Sn", 0.875, 0.125, 0.2099], ["Ge", 0.625, 0.875, 0.2099], ["Sn", 0.875, 0.625, 0.2099], ["Ge", 0.0041, 0.2541, 0.1668], ["Ge", 0.2459, 0.9959, 0.1668], ["Ge", 0.0041, 0.7541, 0.1668], ["Ge", 0.2459, 0.4959, 0.1668], ["Ge", 0.5041, 0.2541, 0.1668], ["Ge", 0.7459, 0.9959, 0.1668], ["Ge", 0.5041, 0.7541, 0.1668], ["Ge", 0.7459, 0.4959, 0.1668], ["Ge", 0.125, 0.125, 0.1265], ["Ge", 0.375, 0.375, 0.1265], ["Ge", 0.125, 0.625, 0.1265], ["Ge", 0.375, 0.875, 0.1265], ["Ge", 0.625, 0.125, 0.1265], ["Ge", 0.875, 0.375, 0.1265], ["Ge", 0.625, 0.625, 0.1265], ["Ge", 0.875, 0.875, 0.1265], ["Ge", 0.0054, 0.9964, 0.0866], ["Ge", 0.2543, 0.238, 0.0853], ["Ge", 0.0066, 0.4943, 0.0838], ["Ge", 0.2448, 0.7533, 0.0878], ["Ge", 0.5089, 0.9896, 0.0851], ["Ge", 0.7492, 0.2529, 0.0869], ["Ge", 0.4984, 0.5033, 0.0865], ["Ge", 0.7567, 0.7487, 0.0847], ["Ge", 0.131, 0.3511, 0.042], ["Sn", 0.3343, 0.0626, 0.0422], ["Ge", 0.1447, 0.8887, 0.0455], ["Sn", 0.3897, 0.6502, 0.0419], ["Ge", 0.6097, 0.3639, 0.0484], ["Sn", 0.8473, 0.0974, 0.0443], ["Ge", 0.6462, 0.8841, 0.04], ["Sn", 0.8666, 0.6065, 0.0349], ["Ge", 0.9904, 0.2211, 0.9992], ["Ge", 0.2051, 0.0503, 0.966], ["Ge", 0.003, 0.774, 0.0016], ["Ge", 0.2685, 0.4865, 0.007], ["Ge", 0.5036, 0.2022, 0.0143], ["Ge", 0.6908, 0.0207, 0.9812], ["Ge", 0.5521, 0.7469, 0.9931], ["Ge", 0.6726, 0.4784, 0.9898], ["O", 0.4153, 0.8232, 0.597], ["O", 0.5287, 0.6674, 0.835], ["O", 0.82, 0.4112, 0.792], ["Si", 0.7165, 0.7592, 0.5079], ["O", 0.1998, 0.7311, 0.4651], ["Si", 0.0094, 0.0247, 0.5482], ["O", 0.2858, 0.4756, 0.7501], ["O", 0.2719, 0.0459, 0.4974], ["O", 0.4, 0.9507, 0.9001], ["P", 0.5007, 0.9038, 0.9245], ["Si", 0.302, 0.6618, 0.6917], ["O", 0.9528, 0.6637, 0.7249], ["O", 0.1579, 0.5677, 0.9852], ["P", 0.4627, 0.434, 0.5742], ["O", 0.0795, 0.1207, 0.5237], ["P", 0.0201, 0.9788, 0.762], ["O", 0.1584, 0.2862, 0.7484], ["O", 0.5787, 0.9909, 0.4673], ["O", 0.523, 0.2151, 0.4977], ["O", 0.3867, 0.8643, 0.4417], ["O", 0.5295, 0.5372, 0.5825], ["O", 0.6378, 0.1593, 0.9928], ["O", 0.3658, 0.3764, 0.4406], ["O", 0.0868, 0.6971, 0.7816], ["O", 0.4266, 0.0064, 0.6714], ["O", 0.109, 0.4526, 0.7011], ["O", 0.6621, 0.6295, 0.5114], ["O", 0.3548, 0.4544, 0.9615], ["O", 0.188, 0.2322, 0.4638], ["P", 0.4474, 0.3677, 0.949], ["Si", 0.0681, 0.7353, 0.7361], ["O", 0.9784, 0.5879, 0.6594], ["O", 0.0954, 0.7794, 0.8831], ["O", 0.7904, 0.7862, 0.8863], ["O", 0.9836, 0.945, 0.8001], ["Si", 0.4018, 0.7173, 0.8248], ["P", 0.3191, 0.772, 0.6171], ["O", 0.0651, 0.6776, 0.5183], ["O", 0.1888, 0.5894, 0.9119], ["O", 0.8374, 0.097, 0.6751], ["O", 0.6824, 0.7618, 0.9513], ["O", 0.3555, 0.1825, 0.5474], ["Si", 0.0525, 0.467, 0.6583], ["O", 0.1795, 0.6939, 0.712], ["O", 0.2744, 0.651, 0.6038], ["Si", 0.1903, 0.9806, 0.604], ["O", 0.3291, 0.4998, 0.8618], ["O", 0.3026, 0.5431, 0.6678], ["O", 0.5713, 0.4078, 0.9525], ["O", 0.7462, 0.3027, 0.6642], ["O", 0.1741, 0.908, 0.9397], ["O", 0.4039, 0.1903, 0.6505], ["Si", 0.464, 0.2724, 0.5321], ["O", 0.7846, 0.6844, 0.6782], ["O", 0.7244, 0.7898, 0.4627], ["P", 0.9371, 0.1359, 0.7031], ["O", 0.9349, 0.2979, 0.9558], ["Si", 0.2721, 0.5212, 0.6224], ["P", 0.8795, 0.6123, 0.69], ["O", 0.5315, 0.52, 0.4687], ["O", 0.7862, 0.4616, 0.9518], ["O", 0.4108, 0.407, 0.5329], ["O", 0.6619, 0.0638, 0.538], ["P", 0.4338, 0.9226, 0.7734], ["O", 0.3519, 0.4266, 0.6023], ["O", 0.0283, 0.7149, 0.9544], ["O", 0.3196, 0.1679, 0.783], ["O", 0.5545, 0.4639, 0.8586], ["P", 0.6138, 0.5816, 0.8536], ["O", 0.6279, 0.8504, 0.5262], ["Si", 0.1498, 0.1128, 0.4831], ["P", 0.0533, 0.5853, 0.8033], ["O", 0.2446, 0.5587, 0.5088], ["O", 0.637, 0.6281, 0.8949], ["O", 0.8994, 0.407, 0.5126], ["O", 0.8687, 0.9369, 0.4194], ["O", 0.0343, 0.094, 0.966], ["O", 0.8507, 0.4475, 0.8669], ["Si", 0.2163, 0.1619, 0.7505], ["O", 0.131, 0.0581, 0.7612], ["O", 0.4554, 0.8193, 0.955], ["O", 0.3366, 0.9027, 0.7475], ["O", 0.8438, 0.4855, 0.7047], ["O", 0.9283, 0.5888, 0.8157], ["O", 0.0543, 0.133, 0.6878], ["P", 0.3238, 0.0964, 0.67], ["O", 0.0807, 0.5472, 0.4599], ["O", 0.6111, 0.1249, 0.6668], ["Si", 0.2962, 0.0422, 0.8874], ["O", 0.5205, 0.3086, 0.5768], ["O", 0.8435, 0.7597, 0.528], ["O", 0.0222, 0.8975, 0.5304], ["Si", 0.1568, 0.4233, 0.7429], ["Si", 0.8572, 0.3577, 0.6857], ["O", 0.4949, 0.4963, 0.7717], ["P", 0.1072, 0.894, 0.9001], ["P", 0.7933, 0.3412, 0.5093], ["P", 0.5052, 0.0907, 0.6427], ["O", 0.5776, 0.5977, 0.9888], ["O", 0.807, 0.0489, 0.9479], ["O", 0.9254, 0.8963, 0.9831], ["O", 0.775, 0.2583, 0.474], ["P", 0.6874, 0.7577, 0.9078], ["O", 0.4017, 0.6418, 0.7245], ["O", 0.5714, 0.0007, 0.9418], ["O", 0.9892, 0.9575, 0.9085], ["O", 0.7462, 0.142, 0.6063], ["O", 0.0529, 0.8751, 0.734], ["O", 0.196, 0.2605, 0.8359], ["O", 0.7434, 0.5321, 0.4502], ["P", 0.1547, 0.6215, 0.4884], ["O", 0.2853, 0.1337, 0.7095], ["O", 0.9649, 0.7865, 0.4644], ["O", 0.353, 0.1089, 0.8504], ["O", 0.9965, 0.4958, 0.934], ["O", 0.1833, 0.973, 0.872], ["O", 0.3416, 0.6416, 0.7911], ["O", 0.3128, 0.7168, 0.8598], ["Si", 0.2347, 0.6025, 0.8694], ["O", 0.9591, 0.365, 0.6537], ["P", 0.6587, 0.5282, 0.4822], ["P", 0.3422, 0.0575, 0.5345], ["O", 0.8969, 0.2589, 0.7177], ["P", 0.8317, 0.4797, 0.8268], ["O", 0.7176, 0.5757, 0.8275], ["O", 0.8789, 0.0633, 0.553], ["O", 0.0816, 0.0269, 0.4555], ["Si", 0.7608, 0.1317, 0.5597], ["O", 0.5172, 0.0522, 0.6036], ["O", 0.3395, 0.7632, 0.6625], ["O", 0.1424, 0.4698, 0.6238], ["O", 0.7673, 0.2638, 0.5452], ["O", 0.9405, 0.4559, 0.0025], ["O", 0.2746, 0.0009, 0.568], ["O", 0.4262, 0.3399, 0.9053], ["O", 0.0745, 0.481, 0.7762], ["O", 0.4115, 0.3043, 0.8309], ["O", 0.2615, 0.1225, 0.9227], ["Si", 0.9721, 0.7806, 0.5104], ["Si", 0.4265, 0.4039, 0.8637], ["O", 0.9238, 0.0518, 0.7392], ["O", 0.0642, 0.0193, 0.5922], ["O", 0.5747, 0.8348, 0.894], ["P", 0.3916, 0.5563, 0.7594], ["P", 0.9124, 0.4288, 0.9607], ["O", 0.4499, 0.9857, 0.5302], ["Si", 0.7393, 0.1692, 0.6506], ["O", 0.4267, 0.2547, 0.9705], ["P", 0.3093, 0.2148, 0.826], ["O", 0.1337, 0.5752, 0.8377], ["O", 0.9288, 0.3707, 0.4305], ["O", 0.2289, 0.0587, 0.6429], ["O", 0.5303, 0.0024, 0.7717], ["Si", 0.5829, 0.9775, 0.5132], ["O", 0.6781, 0.42, 0.5095], ["O", 0.4304, 0.8497, 0.8109], ["Si", 0.9357, 0.9949, 0.9506], ["Si", 0.0934, 0.5961, 0.9455], ["O", 0.2029, 0.8473, 0.6168]]}, "structure_after_r2scan": {"lattice_angstrom": [[11.592, 0.0, 0.0], [0.0, 11.592, 0.0], [0.0, 0.0, 34.752]], "sites_fractional": [["Ge", 0.0026, 0.9931, 0.4089], ["Ge", 0.2608, 0.2721, 0.4199], ["Ge", 0.0062, 0.4896, 0.4164], ["Ge", 0.2662, 0.7702, 0.4207], ["Ge", 0.4964, 0.9464, 0.4222], ["Ge", 0.7913, 0.2927, 0.4216], ["Ge", 0.474, 0.4612, 0.4208], ["Ge", 0.8303, 0.7903, 0.4297], ["Ge", 0.1351, 0.3783, 0.3739], ["Sn", 0.3853, 0.1146, 0.3834], ["Ge", 0.1335, 0.8694, 0.3742], ["Sn", 0.3804, 0.6224, 0.3787], ["Ge", 0.6284, 0.3726, 0.3813], ["Sn", 0.8725, 0.1371, 0.3744], ["Ge", 0.6397, 0.853, 0.3765], ["Sn", 0.8733, 0.6331, 0.3789], ["Ge", 0.0083, 0.2602, 0.3325], ["Ge", 0.2524, 0.9997, 0.3345], ["Ge", 0.0059, 0.7521, 0.333], ["Ge", 0.2512, 0.501, 0.3327], ["Ge", 0.5063, 0.2497, 0.3365], ["Ge", 0.741, 0.9958, 0.3343], ["Ge", 0.5057, 0.7548, 0.3334], ["Ge", 0.7423, 0.4986, 0.336], ["Ge", 0.125, 0.125, 0.2932], ["Ge", 0.375, 0.375, 0.2932], ["Ge", 0.125, 0.625, 0.2932], ["Ge", 0.375, 0.875, 0.2932], ["Ge", 0.625, 0.125, 0.2932], ["Ge", 0.875, 0.375, 0.2932], ["Ge", 0.625, 0.625, 0.2932], ["Ge", 0.875, 0.875, 0.2932], ["Ge", 0.0041, 0.9959, 0.2529], ["Ge", 0.2459, 0.2541, 0.2529], ["Ge", 0.0041, 0.4959, 0.2529], ["Ge", 0.2459, 0.7541, 0.2529], ["Ge", 0.5041, 0.9959, 0.2529], ["Ge", 0.7459, 0.2541, 0.2529], ["Ge", 0.5041, 0.4959, 0.2529], ["Ge", 0.7459, 0.7541, 0.2529], ["Ge", 0.125, 0.375, 0.2099], ["Sn", 0.375, 0.125, 0.2099], ["Ge", 0.125, 0.875, 0.2099], ["Sn", 0.375, 0.625, 0.2099], ["Ge", 0.625, 0.375, 0.2099], ["Sn", 0.875, 0.125, 0.2099], ["Ge", 0.625, 0.875, 0.2099], ["Sn", 0.875, 0.625, 0.2099], ["Ge", 0.0041, 0.2541, 0.1668], ["Ge", 0.2459, 0.9959, 0.1668], ["Ge", 0.0041, 0.7541, 0.1668], ["Ge", 0.2459, 0.4959, 0.1668], ["Ge", 0.5041, 0.2541, 0.1668], ["Ge", 0.7459, 0.9959, 0.1668], ["Ge", 0.5041, 0.7541, 0.1668], ["Ge", 0.7459, 0.4959, 0.1668], ["Ge", 0.125, 0.125, 0.1265], ["Ge", 0.375, 0.375, 0.1265], ["Ge", 0.125, 0.625, 0.1265], ["Ge", 0.375, 0.875, 0.1265], ["Ge", 0.625, 0.125, 0.1265], ["Ge", 0.875, 0.375, 0.1265], ["Ge", 0.625, 0.625, 0.1265], ["Ge", 0.875, 0.875, 0.1265], ["Ge", 0.0037, 0.9973, 0.0852], ["Ge", 0.2556, 0.2368, 0.0859], ["Ge", 0.0052, 0.4918, 0.083], ["Ge", 0.2439, 0.756, 0.088], ["Ge", 0.5088, 0.9878, 0.0854], ["Ge", 0.7449, 0.2559, 0.085], ["Ge", 0.5024, 0.4986, 0.0867], ["Ge", 0.7523, 0.753, 0.0842], ["Ge", 0.1271, 0.3428, 0.0425], ["Sn", 0.3411, 0.0675, 0.0432], ["Ge", 0.1525, 0.8962, 0.0456], ["Sn", 0.3725, 0.6306, 0.0441], ["Ge", 0.6084, 0.3683, 0.0436], ["Sn", 0.8506, 0.1056, 0.0411], ["Ge", 0.6334, 0.8776, 0.0383], ["Sn", 0.872, 0.6215, 0.0372], ["Ge", 0.9834, 0.229, 0.9953], ["Ge", 0.1991, 0.0641, 0.9644], ["Ge", 0.0107, 0.7812, 0.0034], ["Ge", 0.2509, 0.4768, 0.0084], ["Ge", 0.5007, 0.2063, 0.0092], ["Ge", 0.7026, 0.0238, 0.9846], ["Ge", 0.5189, 0.7379, 0.9996], ["Ge", 0.6952, 0.5165, 0.9986], ["O", 0.3952, 0.82, 0.5924], ["O", 0.518, 0.6643, 0.8318], ["O", 0.812, 0.4077, 0.7866], ["Si", 0.702, 0.7622, 0.5062], ["O", 0.189, 0.7284, 0.4635], ["Si", 0.9888, 0.026, 0.5451], ["O", 0.2677, 0.4879, 0.7455], ["O", 0.2538, 0.0489, 0.499], ["O", 0.4064, 0.9519, 0.9022], ["P", 0.5063, 0.8931, 0.926], ["Si", 0.2769, 0.6743, 0.6895], ["O", 0.9285, 0.6755, 0.721], ["O", 0.1377, 0.5625, 0.9894], ["P", 0.4541, 0.4358, 0.5777], ["O", 0.0548, 0.1231, 0.5197], ["P", 0.993, 0.9882, 0.7603], ["O", 0.1453, 0.2944, 0.7472], ["O", 0.5604, 0.9956, 0.4663], ["O", 0.5159, 0.2331, 0.4968], ["O", 0.3769, 0.8618, 0.4396], ["O", 0.5236, 0.534, 0.5892], ["O", 0.6312, 0.1594, 0.9872], ["O", 0.3579, 0.3771, 0.4382], ["O", 0.0623, 0.7058, 0.7786], ["O", 0.4059, 0.0104, 0.6716], ["O", 0.0848, 0.4588, 0.7012], ["O", 0.6447, 0.6335, 0.5096], ["O", 0.3196, 0.4416, 0.9627], ["O", 0.176, 0.232, 0.462], ["P", 0.4216, 0.3657, 0.9479], ["Si", 0.043, 0.7462, 0.7339], ["O", 0.962, 0.5936, 0.6569], ["O", 0.1138, 0.7651, 0.8847], ["O", 0.7674, 0.771, 0.8655], ["O", 0.9554, 0.9511, 0.7978], ["Si", 0.3913, 0.7164, 0.8241], ["P", 0.2974, 0.7718, 0.6125], ["O", 0.0531, 0.6799, 0.5169], ["O", 0.1712, 0.582, 0.9141], ["O", 0.8045, 0.1055, 0.6746], ["O", 0.7235, 0.7618, 0.9398], ["O", 0.344, 0.1935, 0.5443], ["Si", 0.0332, 0.4708, 0.6577], ["O", 0.153, 0.7075, 0.7085], ["O", 0.2553, 0.6483, 0.601], ["Si", 0.1705, 0.9819, 0.6018], ["O", 0.2979, 0.5214, 0.8605], ["O", 0.2799, 0.5529, 0.667], ["O", 0.5374, 0.4145, 0.9513], ["O", 0.7229, 0.3132, 0.6612], ["O", 0.1823, 0.9041, 0.9407], ["O", 0.3685, 0.1876, 0.6477], ["Si", 0.4545, 0.2837, 0.5317], ["O", 0.7683, 0.6945, 0.6713], ["O", 0.711, 0.7943, 0.4613], ["P", 0.9076, 0.1442, 0.7012], ["O", 0.926, 0.2946, 0.9497], ["Si", 0.2541, 0.5223, 0.622], ["P", 0.8598, 0.622, 0.6857], ["O", 0.5242, 0.5161, 0.4669], ["O", 0.7691, 0.456, 0.9549], ["O", 0.4066, 0.4199, 0.5354], ["O", 0.6416, 0.0705, 0.5366], ["P", 0.4052, 0.9209, 0.7703], ["O", 0.3389, 0.428, 0.6041], ["O", 0.0317, 0.7221, 0.9555], ["O", 0.3006, 0.167, 0.7825], ["O", 0.5195, 0.4629, 0.8571], ["P", 0.5936, 0.5719, 0.8522], ["O", 0.614, 0.8541, 0.525], ["Si", 0.1347, 0.1135, 0.4811], ["P", 0.0326, 0.596, 0.8027], ["O", 0.2321, 0.5607, 0.5094], ["O", 0.6281, 0.6193, 0.8916], ["O", 0.894, 0.4052, 0.5109], ["O", 0.8605, 0.9366, 0.4191], ["O", 0.0318, 0.0958, 0.9594], ["O", 0.8465, 0.4395, 0.8614], ["Si", 0.1958, 0.1671, 0.7513], ["O", 0.1013, 0.0696, 0.7594], ["O", 0.4541, 0.8041, 0.954], ["O", 0.2943, 0.9047, 0.7508], ["O", 0.8201, 0.4971, 0.7008], ["O", 0.905, 0.5924, 0.8112], ["O", 0.0224, 0.1396, 0.684], ["P", 0.2968, 0.0925, 0.67], ["O", 0.072, 0.5435, 0.4597], ["O", 0.5813, 0.1415, 0.6642], ["Si", 0.3009, 0.0357, 0.8874], ["O", 0.5075, 0.3087, 0.5783], ["O", 0.8291, 0.7588, 0.5262], ["O", 0.0041, 0.8994, 0.5273], ["Si", 0.1399, 0.4318, 0.7425], ["Si", 0.8329, 0.3672, 0.6834], ["O", 0.4807, 0.5065, 0.7622], ["P", 0.1183, 0.8844, 0.9025], ["P", 0.7857, 0.343, 0.5074], ["P", 0.4781, 0.0954, 0.6413], ["O", 0.5905, 0.6152, 0.9817], ["O", 0.8062, 0.0354, 0.9447], ["O", 0.9348, 0.9035, 0.9847], ["O", 0.7653, 0.2607, 0.4724], ["P", 0.6933, 0.7534, 0.8989], ["O", 0.3746, 0.6613, 0.7227], ["O", 0.5779, 0.9823, 0.9457], ["O", 0.9943, 0.9343, 0.908], ["O", 0.7242, 0.1482, 0.6046], ["O", 0.0265, 0.8859, 0.7316], ["O", 0.1626, 0.2269, 0.8351], ["O", 0.7363, 0.5385, 0.4495], ["P", 0.1436, 0.6216, 0.4877], ["O", 0.2572, 0.1329, 0.7088], ["O", 0.9501, 0.7799, 0.4622], ["O", 0.3464, 0.1058, 0.8487], ["O", 0.9742, 0.5036, 0.9391], ["O", 0.1901, 0.9579, 0.8722], ["O", 0.3273, 0.6426, 0.7902], ["O", 0.3052, 0.7304, 0.8591], ["Si", 0.2018, 0.6381, 0.873], ["O", 0.9375, 0.3716, 0.6524], ["P", 0.6498, 0.5309, 0.4807], ["P", 0.3285, 0.0663, 0.5346], ["O", 0.8699, 0.2679, 0.7156], ["P", 0.8156, 0.4735, 0.8224], ["O", 0.6928, 0.5509, 0.8241], ["O", 0.858, 0.0613, 0.552], ["O", 0.0788, 0.0214, 0.4528], ["Si", 0.7429, 0.1353, 0.5581], ["O", 0.4944, 0.0518, 0.603], ["O", 0.3123, 0.7713, 0.6583], ["O", 0.1257, 0.4676, 0.6238], ["O", 0.7581, 0.2661, 0.5435], ["O", 0.9205, 0.4187, 0.005], ["O", 0.2646, 0.0196, 0.5706], ["O", 0.3846, 0.3451, 0.9041], ["O", 0.0654, 0.4898, 0.7773], ["O", 0.3653, 0.3154, 0.8309], ["O", 0.2547, 0.1221, 0.9191], ["Si", 0.9574, 0.7794, 0.508], ["Si", 0.3841, 0.4167, 0.8645], ["O", 0.8965, 0.0607, 0.7372], ["O", 0.0467, 0.0226, 0.5888], ["O", 0.5712, 0.8285, 0.8927], ["P", 0.3735, 0.5673, 0.7557], ["P", 0.895, 0.4197, 0.962], ["O", 0.4342, 0.9924, 0.5297], ["Si", 0.7119, 0.1795, 0.6484], ["O", 0.4087, 0.2459, 0.9672], ["P", 0.2843, 0.2078, 0.8268], ["O", 0.1087, 0.5994, 0.8377], ["O", 0.9229, 0.3666, 0.4278], ["O", 0.2025, 0.0428, 0.6448], ["O", 0.4995, 0.9982, 0.7611], ["Si", 0.5669, 0.98, 0.5119], ["O", 0.6738, 0.4256, 0.5088], ["O", 0.4226, 0.8452, 0.8063], ["Si", 0.9369, 0.99, 0.9488], ["Si", 0.0799, 0.594, 0.9491], ["O", 0.1807, 0.8446, 0.609]]}, "definitions": "The barrier for holes is the channel's valence edge less the insulator's, and that for electrons is the insulator's conduction edge less the channel's. By our own rule, the glass's valence edge passes over one filled level for every 20 anions, which in oxides usually puts it 0.2 to 0.7 eV under the highest, and with nitrogen can put it further. Its conduction edge passes over up to as many empty levels that are spread over fewer than ten atoms.", "notes_on_the_results": {"caveats": ["The channel has next to no gap in this calculation, and any that the real one has would lower the barrier for electrons."], "why_null": "Most of this design's stacks have no gap, so charge can cross their interfaces and pin the line-up. The mean barriers are left null, as are those of each stack with no gap."}, "run_times": ["r²SCAN and HSE06 on the channel's crystal in our DFT code (8 atoms): 55 s on 16 vCPUs (Intel Xeon).", "melt, quench and vibrations of the glass with PET-MAD, 6 runs (117 atoms): 1,514 to 3,008 s each on 4 vCPUs (AMD EPYC, Intel Xeon).", "r²SCAN relaxation of the glass in our DFT code, 6 runs (117 atoms): 183 to 1,057 s each on 16 vCPUs (AMD EPYC).", "levels of the glass in our DFT code, once with HSE06 and twice with dielectric-dependent PBE0, 6 runs (117 atoms): 254 to 480 s each on 16 vCPUs (AMD EPYC).", "melt and quench of the insulator on the channel with PET-MAD, 10 runs (247 atoms): 591 to 1,438 s each on 16 vCPUs (AMD EPYC, Intel Xeon).", "r²SCAN relaxation of the stack in our DFT code, 10 runs (247 atoms): 266 to 717 s each on 16 vCPUs (AMD EPYC, Intel Xeon)."]}